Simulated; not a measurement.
{"formula": "Na3La2AcSe6", "space_group": "C2/m", "property": "band gap", "method": {"name": "HSE06, without phonons or spin–orbit coupling, but for the values that name the coupling", "program": "dft", "known_error": "In our tests on 150 semiconductors to which it gave 1 to 4 eV, HSE06 missed the measured gap by 0.3 eV on average, and was up to about 1 eV too narrow in ionic ones."}, "notes": ["HSE06's band edges were sought on its k-mesh, at points where the ground state's bands lie at or near their edges, and where its own levels pointed to a narrower gap. So a place that symmetry doesn't fix is usually taken from those bands, and is only rough.", "The change that spin–orbit coupling makes to the gap is from HSE06 made self-consistent with it.", "In our tests on 16 gaps under 4 eV, HSE06 with the coupling was 0.2 eV narrower than measured on average, and it can be 1 eV narrower in an ionic crystal.", "Coordinates of k are in the reciprocal axes of the conventional cell."], "values": {"band_gap_eV": 2.89, "gap_type": "indirect", "valence_top_at": "near k = (0, 0.4, 0)", "conduction_bottom_at": "zone-boundary point k = (0, 1, 0)", "least_direct_gap_eV": 3.12, "least_direct_gap_at": "zone-boundary point k = (0.5, 0.5, −0.5)", "band_gap_with_spin_orbit_eV": 2.8, "least_direct_gap_with_spin_orbit_eV": 3.08}, "structure": {"cell": {"a": 7.616, "b": 13.192, "c": 7.31, "beta": 110.34}, "sites": [["Na", "2a", 0, 0, 0], ["Na", "4g", 0, 0.3333, 0], ["La", "4h", 0, 0.1667, 0.5], ["Ac", "2d", 0, 0.5, 0.5], ["Se", "4i", 0.2412, 0, 0.7455], ["Se", "8j", 0.2483, 0.1703, 0.2561]], "relaxed_in": "r²SCAN+rVV10", "starting_structure": "a calculated one from the Alexandria database"}, "ground_state": {"method": "r²SCAN+rVV10", "program": "dft", "energy_above_hull_meV_per_atom": 2, "band_gap_eV": 2.51, "band_gap_with_spin_orbit_eV": 2.44, "magnetic_order": "none"}, "notes_on_the_results": {"notes": ["At their nearest, the two edges' k-points lie 0.29 Å⁻¹ apart."]}, "run_times": {"this_property": ["HSE06 single point with band energies, 2 runs (12 atoms): 14 s (18 k-points, bands at 3 k-points) and 20 s (30 k-points, bands at 6 k-points) on 32 vCPUs (AMD EPYC).", "HSE06+SOC single point with band energies (12 atoms, 18 k-points, bands at 3 k-points): 6.2 min on 32 vCPUs (AMD EPYC).", "Together these used 3.6 vCPU-hours."]}}